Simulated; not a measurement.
{"formula": "Rb4HfO4", "space_group": "P-1", "property": "orbital make-up of the electronic states", "method": {"name": "r²SCAN, with Löwdin's projections of the states", "program": "our DFT code", "known_error": "In our tests on 61 crystals, our DFT code and VASP agreed within 0.05 eV on a centre and 1 point on a share nine times in ten, but another choice of orbitals often changes a share by 10 to 60% of itself, and typically moves a centre by 0.1 eV, or by 0.3 for an early metal's d and 0.7 for a metal's p."}, "notes": ["Our DFT code projects the states on free atoms' orbitals, made orthogonal by Löwdin's method, and our own script averages over energy, so counts and shares are approximate.", "A shell's centre is the mean energy of the middle 80% of its filled states, over all its element's atoms, and its marks are the means around their 10% and 90% points. Its count includes its share of the bonds, so a formally empty shell has one too.", "What a shell has below the lowest energy that is counted, as in the 2s bands of N, O and F, is left out, so its count can be short.", "Energies are from the valence-band top, and states are counted down to −12 eV, or −17 for Rb 4p. A shell may have gaps between its marks, so its centre is a mean and needn't be a level. Weight in a distant band can pull a mark far out, and the centre too.", "The shares of the highest filled and the lowest empty state are means over any states that are degenerate with them. Those within 0.3 eV can differ, since a flatter band nearby can outweigh that state.", "These states are calculated without spin–orbit coupling, which would split Hf 5d and Rb 4p.", "The remaining notes are on the crystal's structure and ground state.", "The gap in r²SCAN is typically 20 to 30% too narrow, by our tests."], "caution": "Some of these results are doubtful; see the notes after them.", "values": {"filled_shells": {"Rb 4p": {"electrons_per_atom": 6.0, "centre_eV": -9.89, "lower_mark_eV": -10.3, "upper_mark_eV": -9.5}, "Hf 5d": {"electrons_per_atom": 2.0, "centre_eV": -1.46, "lower_mark_eV": -2.0, "upper_mark_eV": -1.3}, "O 2p": {"electrons_per_atom": 5.2, "centre_eV": -0.87, "lower_mark_eV": -1.6, "upper_mark_eV": -0.1}}, "shares_within_0.3_eV_of_the_valence_band_top_percent": {"O 2p": 96, "the rest": 4}, "shares_within_0.3_eV_of_the_conduction_band_bottom_percent": {"O 2p": 2, "Hf 5d": 1, "the rest": 97}, "shares_of_the_highest_filled_state_percent": {"O 2p": 96, "the rest": 4}, "shares_of_the_lowest_empty_state_percent": {"the rest": 99}}, "structure": {"cell": {"a": 6.821, "b": 6.824, "c": 10.166, "alpha": 71.69, "beta": 79.36, "gamma": 66.41}, "sites": [["Rb", "2i", 0.2159, 0.4642, 0.1207], ["Rb", "2i", 0.2367, 0.262, 0.5298], ["Rb", "2i", 0.2606, 0.9089, 0.3356], ["Rb", "2i", 0.2756, 0.0105, 0.9424], ["Hf", "2i", 0.2766, 0.6551, 0.7462], ["O", "2i", 0.0457, 0.7939, 0.872], ["O", "2i", 0.1374, 0.6611, 0.5918], ["O", "2i", 0.4469, 0.3539, 0.8511], ["O", "2i", 0.4602, 0.8317, 0.6898]], "relaxed_in": "r²SCAN", "starting_structure": "a calculated one from the Open Quantum Materials Database"}, "ground_state": {"method": "r²SCAN", "program": "our DFT code", "energy_above_hull_meV_per_atom": 0, "magnetic_order": "none"}, "notes_on_the_results": {"notes": ["The highest energy at which Rb 4p holds most of the states is −9.37 eV, and the next band begins 0.55 eV above that.", "The rest of the states lies in shells that aren't named, such as most elements' outer s, or in no orbital, as between the atoms. At the conduction-band bottom it is so large that the named shells are a poor description. Most metals' empty p shells aren't projected on, so their neighbours' counts and shares take in part of that weight."]}, "run_times": {"this_property": ["Our DFT code, r²SCAN single point with density of states (18 atoms, 48 k-points, 486-point k-mesh for the density of states): 98 s on 16 vCPUs (Intel Xeon)."]}}